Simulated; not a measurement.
{"material": "amorphous Ge₂₀Te₈₀", "family": "selector and phase-change alloys", "design": {"base": "Te", "second": "Ge", "second_percent": 20, "third": null, "third_percent": 0, "fourth": null, "fourth_percent": 0}, "nominal_atomic_percent": {"Ge": 20.0, "Te": 80.0}, "method": "One cell of this glass, which learned potentials quenched from the melt and DFT then relaxed. One cell's values scatter about the glass's. The melts were cooled under a load, which was chosen to bring six trial glasses near their measured densities. So fast a quench leaves more disorder than a real glass has, and the composition may really crystallise or unmix. VASP then calculated the cells in r²SCAN+rVV10 at one k-point, without spin. A cell counts as relaxed if no force is over 0.15 eV/Å. A learned potential proposes how the ions follow a strain or a field, and directions in which it slides are pinned. That can leave one cell's modulus a fifth too high. The moduli are Voigt's averages, an upper bound. Neighbours are counted within 0.4 Å of the sum of their covalent radii but not across four-membered rings, and their means are over the atoms. The mean bond length averages each kind of bond's median. The formation energy is from the elements' crystals and molecules, whose runs had their own cutoff and k-meshes, with no correction. The electrons' responses are plain r²SCAN's. The spectrum is of independent electrons on a finer mesh, with the empty bands raised by HSE06's shift. Tauc's line is fitted where α is 100,000 to 400,000 per cm. The index is at 1550 nm, from that spectrum alone. The index leaves out the defects' absorption, below the Tauc gap or under 0.25 eV in r²SCAN. A nearly gapless cell's index can be a fifth from the others'.", "check_against_measurements": {"summary": "Against measurements on chalcogenide films and glasses, this method's mean error, and its root-mean-square error in a change, were: density 3% low and 4% (32 cases, and 1 with no value); Young's modulus 14% low and 20% (32 cases); index 7% high and 11% (18 cases); dielectric constant κ 4% high and 24% (8 cases, and 2 with no value); Tauc gap 22% low and 29% (27 cases). Over amorphous materials of all sorts, they were 1% high and 2% for 50 bond lengths, and 1% high and 13% for 53 coordination numbers. Between like materials the Tauc gap did no better than predicting no change. There were too few cases to judge dielectric constant κ. No formation energy or thermal conductivity was compared.", "properties": {"density": {"bar": "met", "least_change_taken_as_resolved": "10%"}, "Young's modulus": {"bar": "missed, with an error in a change of 20%, against a bar of 13% and 44% for predicting no change", "least_change_taken_as_resolved": "22%"}, "refractive index": {"bar": "missed, with an error in a change of 11%, against a bar of 3.5% and 22% for predicting no change", "least_change_taken_as_resolved": "13%"}, "mean bond length": {"bar": "missed, with an error in a change of 2.7% among films, against a bar of 2% and 22% for predicting no change", "least_change_taken_as_resolved": "4%"}, "mean coordination number": {"bar": "missed, with an error in a change of 13% (15% among films), against a bar of 10% and 69% for predicting no change", "least_change_taken_as_resolved": "17%"}}, "failed": {"Tauc gap, between like materials": "an error in a change of 29%, against a bar of 9% and 24% for predicting no change"}}, "atoms_in_the_cell": {"Ge": 20, "Te": 80}, "density_g_per_cm3": 5.367, "youngs_modulus_gpa": 16.826, "mean_coordination": 2.54, "mean_bond_length_angstrom": 2.705, "formation_energy_ev_per_atom": 0.074, "bulk_modulus_gpa": 13.358, "shear_modulus_gpa": 6.521, "failures": [], "structure_from_the_learned_potential": {"cubic_cell_side_angstrom": 15.194, "positions_angstrom": {"Ge": [[0.857, 10.482, 11.76], [13.842, 12.655, 14.164], [6.17, 4.556, 13.199], [4.399, 7.244, 11.752], [8.378, 0.748, 10.603], [1.689, 0.971, 9.545], [8.627, 2.288, 4.055], [6.648, 12.48, 11.335], [2.613, 9.16, 8.813], [6.852, 4.695, 9.319], [10.484, 11.294, 13.753], [9.486, 2.843, 7.353], [7.967, 12.921, 7.831], [0.931, 5.498, 2.207], [14.264, 13.802, 1.17], [4.964, 7.265, 6.915], [6.242, 2.461, 1.035], [12.357, 5.919, 0.871], [13.673, 2.545, 1.838], [3.123, 0.683, 5.703]], "Te": [[13.509, 10.351, 11.215], [4.616, 11.519, 12.735], [6.324, 6.262, 0.023], [9.211, 0.298, 2.432], [1.682, 7.955, 12.207], [14.909, 3.778, 3.816], [8.662, 5.415, 7.58], [9.927, 11.382, 5.183], [5.531, 6.049, 4.712], [14.584, 11.691, 2.672], [1.612, 11.454, 9.459], [4.929, 9.248, 10.067], [14.755, 5.439, 15.084], [0.166, 2.243, 15.06], [3.286, 14.804, 11.019], [11.076, 7.023, 14.065], [11.403, 1.021, 13.567], [4.369, 13.576, 5.868], [8.303, 10.481, 10.873], [0.04, 14.469, 8.384], [13.053, 11.897, 7.591], [4.384, 5.507, 8.773], [7.596, 4.158, 2.501], [7.169, 1.818, 6.171], [3.449, 12.174, 3.416], [9.713, 14.748, 8.655], [12.232, 7.893, 8.241], [3.189, 4.519, 5.032], [10.175, 2.459, 11.566], [11.456, 10.288, 1.921], [3.646, 2.648, 0.89], [10.86, 6.252, 10.058], [4.143, 8.195, 2.715], [13.906, 1.047, 6.741], [7.86, 8.527, 4.695], [0.721, 8.728, 0.414], [9.196, 8.679, 1.303], [3.569, 5.77, 1.328], [7.459, 12.867, 5.267], [5.695, 13.214, 9.03], [10.598, 12.726, 0.702], [5.307, 13.252, 14.898], [12.813, 14.198, 12.174], [9.724, 6.389, 4.501], [12.291, 7.249, 3.224], [14.365, 4.092, 9.307], [8.441, 9.694, 13.936], [2.878, 2.369, 7.695], [11.737, 13.489, 5.753], [0.985, 7.217, 9.468], [1.333, 14.928, 0.58], [12.815, 0.22, 2.674], [0.64, 12.769, 4.951], [10.505, 12.451, 11.439], [7.026, 8.761, 7.397], [0.543, 6.814, 6.362], [7.541, 5.961, 11.517], [0.561, 2.629, 11.233], [9.498, 10.796, 8.055], [13.129, 5.793, 6.693], [0.924, 0.331, 4.317], [0.201, 7.932, 3.046], [5.86, 11.606, 1.883], [7.412, 14.576, 12.675], [6.484, 0.094, 2.116], [12.749, 5.837, 12.109], [7.58, 2.543, 14.001], [6.34, 2.132, 9.68], [12.326, 2.238, 8.78], [11.344, 3.554, 1.219], [12.866, 10.083, 13.929], [3.525, 1.456, 13.272], [3.754, 4.084, 12.292], [2.977, 10.242, 1.058], [4.635, 2.274, 4.206], [10.867, 3.122, 5.051], [5.298, 8.581, 13.932], [3.011, 8.928, 6.272], [1.191, 12.427, 13.523], [14.29, 9.857, 6.231]]}}, "structure_relaxed_by_dft": {"cubic_cell_side_angstrom": 15.337, "positions_angstrom": {"Ge": [[0.865, 10.521, 11.994], [13.949, 12.871, 14.417], [6.336, 4.619, 13.465], [4.667, 7.204, 11.987], [8.425, 0.715, 10.594], [1.853, 0.834, 9.665], [8.859, 2.213, 4.247], [6.701, 12.499, 11.216], [2.809, 9.168, 9.068], [6.901, 4.764, 9.454], [10.663, 11.512, 13.561], [9.448, 2.866, 7.679], [7.828, 13.117, 7.63], [0.467, 6.029, 2.522], [14.651, 14.157, 1.214], [5.137, 7.287, 7.02], [6.468, 2.286, 1.115], [12.057, 6.069, 0.972], [13.749, 2.795, 1.9], [3.315, 0.603, 5.496]], "Te": [[13.728, 9.842, 11.402], [4.815, 11.394, 12.708], [6.394, 6.206, 0.2], [9.534, 0.18, 2.715], [1.938, 8.079, 12.505], [14.857, 4.056, 3.932], [8.646, 5.485, 7.688], [10.181, 11.303, 4.903], [5.406, 6.148, 4.643], [15.212, 12.173, 2.909], [1.828, 11.476, 9.755], [5.209, 9.132, 10.18], [14.595, 5.948, 0.155], [15.295, 2.992, 15.14], [3.744, 15.172, 11.208], [10.907, 7.092, 14.187], [11.258, 0.844, 13.787], [4.222, 13.416, 5.533], [8.622, 10.787, 10.693], [0.122, 14.375, 8.794], [13.163, 11.756, 7.618], [4.452, 5.46, 8.8], [7.819, 4.018, 2.562], [7.312, 1.778, 6.304], [3.159, 11.946, 2.648], [9.622, 14.837, 8.572], [12.294, 7.868, 8.478], [3.275, 4.396, 5.183], [10.294, 2.296, 11.645], [11.259, 10.736, 1.734], [3.861, 1.942, 1.549], [10.982, 6.171, 10.22], [3.923, 8.0, 2.713], [14.037, 0.693, 7.049], [7.834, 8.602, 4.592], [15.305, 9.42, 1.195], [9.22, 8.966, 0.987], [2.904, 5.801, 1.473], [6.992, 13.237, 5.155], [5.568, 12.944, 8.918], [10.52, 13.052, 0.347], [5.354, 13.179, 14.834], [13.041, 14.494, 12.426], [9.723, 6.469, 4.562], [11.98, 7.46, 3.257], [14.683, 4.073, 9.283], [8.601, 9.907, 13.638], [3.074, 2.086, 7.685], [11.968, 13.342, 5.701], [1.083, 7.361, 9.913], [1.022, 0.201, 15.197], [13.166, 0.359, 2.709], [0.677, 13.509, 5.291], [10.808, 12.712, 11.275], [7.177, 8.982, 7.274], [0.568, 6.781, 6.549], [7.661, 5.99, 11.672], [0.776, 2.648, 11.228], [9.503, 11.071, 7.616], [13.272, 5.866, 6.796], [1.245, 0.727, 3.999], [0.126, 8.269, 3.929], [5.767, 11.496, 1.652], [7.404, 14.605, 12.582], [6.847, 15.275, 2.141], [12.541, 5.503, 12.442], [7.627, 2.465, 14.126], [6.42, 2.187, 9.721], [12.72, 2.152, 8.965], [11.324, 3.61, 1.399], [13.003, 10.268, 14.064], [3.615, 1.5, 13.416], [3.902, 4.146, 12.538], [2.654, 9.887, 0.73], [4.946, 2.346, 4.211], [10.992, 3.063, 5.417], [5.564, 8.548, 14.159], [3.112, 8.924, 6.513], [1.105, 12.652, 13.515], [0.024, 10.731, 6.313]]}}, "run_times": ["melt and quench on a learned NEP in LAMMPS, and an anneal on PET-MAD-S 1.6, 6 runs (100 atoms): 1,069 to 1,105 s each on 4 vCPUs (AMD EPYC).", "r²SCAN+rVV10 relaxation in VASP, 6 runs (100 atoms): 1,199 to 2,163 s each on 16 vCPUs (AMD EPYC, Intel Xeon).", "r²SCAN response to a field in VASP, with no result, 3 runs: 84 to 145 s each on 16 vCPUs (Intel Xeon).", "r²SCAN+rVV10 elastic constants in VASP, 6 runs (100 atoms): 1,219 to 1,689 s each on 16 vCPUs (AMD EPYC, Intel Xeon).", "HSE06 levels in VASP, 4 runs (100 atoms): 248 to 299 s each on 16 vCPUs (AMD EPYC, Intel Xeon).", "r²SCAN optical spectrum in VASP, 4 runs (100 atoms): 468 to 819 s each on 16 vCPUs (AMD EPYC, Intel Xeon).", "r²SCAN response to a field in VASP (100 atoms): 2,135 s on 16 vCPUs (Intel Xeon).", "r²SCAN+rVV10 force constants in VASP (100 atoms): 508 s on 16 vCPUs (Intel Xeon)."]}